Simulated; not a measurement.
{"formula": "TiGeTe6", "space_group": "C2/m", "property": "point defect", "of": {"defect": "N on Te's site", "site": ["Te", "4i", 0.3746, 0, 0.5361]}, "method": {"name": "HSE06 supercell at one k-point, with the atoms held where r²SCAN+rVV10 left them after a search in PBEsol, and corrected for its size", "program": "VASP 6.6.1, with our DFT code for the band gap and the permittivities, and pydefect 0.10.1 for the correction"}, "notes": ["Only the nearest neighbours are listed, so longer bonds may be left out.", "A shallow level's depth isn't the hybrid's own, since the model takes its mass and permittivity from the study in r²SCAN."], "caution": "Some of these results are doubtful; see the notes after them.", "values": {"host_band_gap_eV": 0.56, "stable_charges": [0, -1], "transition_levels": [{"charges": "0/-1", "above_valence_band_eV": 0.0, "below_conduction_band_eV": 0.56, "kind": "shallow acceptor"}]}, "structure": {"cell": {"a": 14.289, "b": 3.916, "c": 17.631, "beta": 104.96}, "sites": [["Ti", "4i", 0.2357, 0, 0.2598], ["Ge", "4i", 0.2203, 0, 0.4066], ["Te", "4i", 0.0893, 0, 0.1163], ["Te", "4i", 0.1281, 0, 0.6545], ["Te", "4i", 0.1831, 0, 0.8202], ["Te", "4i", 0.3456, 0, 0.9812], ["Te", "4i", 0.3746, 0, 0.5361], ["Te", "4i", 0.4149, 0, 0.7459]], "relaxed_in": "r²SCAN+rVV10", "starting_structure": "a calculated one from the Materials Project"}, "ground_state": {"method": "r²SCAN+rVV10", "program": "our DFT code", "energy_above_hull_meV_per_atom": 0, "magnetic_order": "none"}, "notes_on_the_results": {"notes": ["Charges from +1 to −1 were calculated, in a supercell of 80 atoms whose images lie 12.1 Å apart. There, at one mean-value k-point, away from Γ, VASP relaxed eleven defect structures with PBEsol, and then, with r²SCAN+rVV10, the best at each charge that the defect held. A relaxation stops, often at its first step in the second functional, once it is predicted to gain under 4 meV more in the first or 8 meV in the second, and that gain is counted. One that runs out of steps may have up to 50 meV left. The size correction (after Kumagai and Oba) uses a static permittivity of 9 to 66 by axis, from our DFT code's perturbation theory with r²SCAN. That functional gives this crystal a direct gap of only 0.53 eV, so the permittivity is a rough one, from a coarse k-mesh that avoids the points of high symmetry. Of three sites it is on the one that is lowest at a charge of −1, by 0.63 and 0.95 eV in PBEsol. Its other charges were started only there, and on another site its levels may differ. Of the six sites that Te has, only three were calculated.", "VASP then ran HSE06 on two of the defect's structures and on the perfect cell, with the atoms held. Those are the states that were stable in r²SCAN or might become so, and the hybrid hasn't tested any other charge. The valence-band top is the perfect cell's highest level, moved by r²SCAN's step from its k-point to the true top, and the gap of 0.6 eV is HSE06's by our DFT code. These values leave out spin–orbit coupling, which narrows the ground state's gap by 0.05 eV.", "As the Fermi level rises through the gap, the defect's charge goes from 0 to −1. (0/−1) is shallow: no deeper state of its hole was found, and a hydrogen-like model with a calculated band mass of 0.52 free-electron masses binds it by under 0.01 eV. No positive state was found to be stable in the gap.", "Counting from the valence-band top, the study from r²SCAN+rVV10's energies, in the same gap, has (0/−1) shallow, under 0.01 eV from the valence-band top by a hydrogen-like model.", "At a charge of −1, it has 3 Ge at 1.92 to 1.95 Å, where Te had 3 Ge at 2.73 Å, and lies 1.0 Å off the site.", "In HSE06 some of the charge is in a band at a charge of 0, so that state is left out.", "These further numbers aren't settled. A state at a charge of 0 isn't counted, since some of the charge is in a band. If it is counted, then by HSE06's own states, at 0 and −1, (0/−1) lies 0.09 eV above the valence-band top. The energy of so spread a hole depends on the cell. At its one k-point, the perfect crystal's highest filled level lies 0.04 eV below the valence-band top, and the hole gains up to 0.05 eV by exchange with itself.", "The remaining notes are on the crystal's structure and ground state.", "In r²SCAN+rVV10, a gap as narrow as this crystal's is often half the real one, or less."], "on_the_method": {"known_error": "Only two deep acceptors' levels were checked, which were 0.06 and 0.13 eV deeper than measured."}}, "run_times": {"this_property": ["Our DFT code, r²SCAN single point (16 atoms, 24 k-points): 12 s on 4 vCPUs (AMD EPYC).", "Our DFT code, r²SCAN single point (16 atoms, 90 k-points): 7 s on 16 vCPUs (AMD EPYC).", "Our DFT code, r²SCAN single point with band energies, 4 runs (16 atoms, 60 k-points): from 11 s (bands at 11 k-points) to 37 s (bands at 88 k-points) on 16 vCPUs (AMD EPYC), summing to 91 s.", "Our DFT code, HSE06 single point with band energies (16 atoms, 40 k-points, bands at 9 k-points): 6.9 min on 32 vCPUs (AMD EPYC).", "Our DFT code, HSE06 single point (16 atoms, 40 k-points): 4.3 min on 32 vCPUs (AMD EPYC).", "Our DFT code, r²SCAN single point with band energies (16 atoms, 48 k-points, bands at 4 k-points): 25 s on 4 vCPUs (AMD EPYC).", "Our DFT code, r²SCAN DFPT permittivity and Born charges with their ground state (16 atoms, 24 k-points): 7.0 min on 16 vCPUs (AMD EPYC).", "Our DFT code, r²SCAN DFPT Γ-point phonons with their ground state (16 atoms, 24 k-points): 36 min on 16 vCPUs (AMD EPYC).", "pydefect, finite-size charge corrections, 11 runs: 2 to 4 s each on 4 vCPUs, summing to 31 s.", "Its runs, timed or not, include those on the perfect crystal, and the semilocal search for the defect's structures."]}}